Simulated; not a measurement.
{"material": "amorphous Sc₂O₃", "defect": "electrons trapped by the film itself, singly and as a closed-shell pair", "method": "These results are calculated by density functional theory, in the hybrid HSE06 unless a key names another functional. The film is modelled by 6 periodic cells, with no surface, which were chosen from 11 for a low energy and a wide gap. First the learned potential PET-MAD-S 1.6 quenched them from the melt at about 300 K/ps, with springs to keep hot anions from pairing. r²SCAN then aged each by keeping whichever of over 100 local disturbances lowered it, and r²SCAN+rVV10 relaxed it to zero stress. Plain r²SCAN then relaxed its atoms once more. Each site is one cell, with the deepest trap that was found in it at each charge. A pair can lie elsewhere than a single carrier, or switch several bonds, so U needn't be one trap's. Our plane-wave PAW DFT code relaxed each charge at fixed volume and spin, first in r²SCAN (500 eV) from distorted starts and from the neighbouring charges' structures, and then in HSE06 (450 eV) from the best of those, at Γ. Spin–orbit coupling and zero-point motion are left out. Charged cells have Kumagai and Oba's correction, and vertical levels that of Gake et al., both in our own code, with the film's dielectric constants from perturbation theory in r²SCAN, at Γ in one to three of its cells.", "known_error": "In our tests, mostly on vacancies, H and main-group guests in oxides and nitrides, a site's thermodynamic level in HSE06 moved by 0.05 eV in VASP at the same structures (root mean square), by 0.2 in a cell four times as large, and by 0.2 with 60% more starts, which moved a mean of six sites by 0.1. Most hardly moved, and a few by 1 eV or more. Those starts moved HSE06's vertical levels by 0.4 eV, and formation energies in both HSE06 and r²SCAN by 0.2, apart from two sites in Si₃N₄. Where we compared them, HSE06's gaps of such cells lay from about 1.5 eV under measured ones (SiO₂ and AlN) to about 1 over (Nb₂O₅), so whether a level near an edge is in a real film's gap isn't settled.", "check_against_measurements": "In HSE06, eleven vertical levels in amorphous oxides were 0.9 eV from measured absorption, photoemission and detrapping energies (root mean square), which misses our bar of 0.6, though an absorption also has the attraction that these leave out. The error in a change was 1.2 eV, against 2.1 for predicting none. HSE06's thermodynamic levels in two silicate glasses failed against redox potentials in melts: under 80% of pairs were in order, and changes were worse than predicting none. A melt compensates each charge and these cells don't, and the errors follow the defect's charge, by about 1 eV for each unit.", "definitions": "A level is the Fermi level at which two relaxed charges are equal in energy, whatever barrier lies between them. A vertical level keeps the atoms of its first charge, and has no attraction between electron and hole. Each method's edges are its own highest filled and lowest empty levels of the same cell with nothing added. They can be tail states, and they and the film's own traps can lie on the miscoordinated atoms that a fast quench leaves. U is the level at which a charge gains an electron less that at which it loses one. A carrier counts as spread if under about half of it lies in a sphere of 15 atoms' volume. So small a cell can't hold a shallow, hydrogen-like state. A state with no unpaired electron is spin-restricted. Each method has its own state of each charge, which is the lowest that it found, except that one with a spread carrier has to be 0.7 eV lower to count. Charges that weren't tried can be lower, as the film itself can trap further carriers. A bond is any contact within 0.45 Å of the covalent radii's sum that no third atom bridges at over 80°. An atom's spin or share is that in its Voronoi cell.", "charges_tried": ["0", "−1", "−2"], "site": "3 of 6", "the_host_cells_atoms_by_number_of_bonds_in_r2scan": {"O": {"3": 7, "4": 50, "5": 6}, "Sc": {"5": 7, "6": 29, "7": 6}}, "structure_before_relaxing_made_from_the_r2scan_host": {"lattice_angstrom": [[10.972, 0.239, -0.041], [0.236, 10.695, 0.01], [-0.048, 0.009, 10.808]], "positions_angstrom": {"O1": [4.18, 3.76, 8.28], "O2": [5.96, 6.38, 5.42], "O3": [0.23, 6.99, 4.33], "O4": [0.62, 2.57, 6.99], "O5": [9.85, 4.39, 8.11], "O6": [0.27, 7.98, 7.55], "O7": [0.22, 4.17, 4.36], "O8": [7.71, 6.17, 3.17], "O9": [1.71, 3.65, 9.35], "O10": [9.76, 1.34, 1.84], "O11": [8.09, -0.69, 7.94], "O12": [7.61, 0.47, 4.57], "O13": [7.88, 9.4, 2.67], "O14": [1.5, 1.31, 2.19], "O15": [1.94, 10.64, 6.9], "O16": [4.22, 0.92, 4.02], "O17": [9.3, 4.05, 2.15], "O18": [-0.25, 9.26, 2.39], "O19": [7.07, 4.14, 0.46], "O20": [6.58, 1.28, 6.84], "O21": [6.93, 5.18, 7.94], "O22": [2.82, 6.62, 3.83], "O23": [0.93, 1.33, 10.35], "O24": [1.37, 5.54, 7.01], "O25": [4.03, 7.01, 0.28], "O26": [11.72, 9.63, -0.66], "O27": [4.0, 6.42, 8.24], "O28": [6.54, 8.11, 7.61], "O29": [1.69, 6.77, 1.56], "O30": [8.19, 8.28, 5.46], "O31": [10.54, 9.99, 5.22], "O32": [5.22, 7.27, 2.76], "O33": [5.82, 3.65, 5.78], "O34": [2.28, 9.43, 1.46], "O35": [6.67, 1.41, 1.3], "O36": [9.64, 6.09, 6.08], "O37": [5.17, 10.01, 1.73], "O38": [3.79, 4.3, 0.58], "O39": [10.69, 11.37, 8.3], "O40": [10.3, 1.82, 4.45], "O41": [3.21, 4.38, 5.56], "O42": [4.7, 4.45, 3.07], "O43": [3.5, 8.24, 6.4], "O44": [3.96, 1.74, 12.04], "O45": [5.71, 9.26, 9.97], "O46": [1.3, 6.37, 9.72], "O47": [8.92, 2.56, 9.82], "O48": [8.96, 7.36, 8.43], "O49": [3.56, 0.89, 9.41], "O50": [3.49, 1.9, 6.35], "O51": [9.5, 5.49, 10.38], "O52": [1.06, 3.85, 1.47], "O53": [8.34, 4.19, 4.85], "O54": [7.43, 7.45, 0.47], "O55": [6.28, 1.52, 9.4], "O56": [2.64, -1.31, 4.02], "O57": [9.92, 6.72, 1.88], "O58": [9.0, 9.52, 10.46], "O59": [2.86, 8.79, 9.02], "O60": [5.72, 9.3, 4.69], "O61": [5.0, 10.31, 7.2], "O62": [8.97, 2.26, 6.78], "O63": [6.28, 2.6, 3.51], "Sc64": [11.25, 5.75, 11.49], "Sc65": [3.24, 5.11, 9.64], "Sc66": [3.38, 10.79, 2.51], "Sc67": [5.12, 5.11, 7.04], "Sc68": [10.87, 2.71, 8.92], "Sc69": [2.15, 8.03, 10.79], "Sc70": [1.43, 8.18, 3.07], "Sc71": [5.54, 8.17, 0.94], "Sc72": [7.47, 2.34, 5.36], "Sc73": [6.38, 11.13, 3.12], "Sc74": [3.35, -0.17, 5.74], "Sc75": [2.03, 10.66, 8.92], "Sc76": [9.13, 8.59, 1.39], "Sc77": [4.24, 7.82, 4.6], "Sc78": [8.17, 4.42, 9.31], "Sc79": [-0.04, 2.64, 2.84], "Sc80": [10.2, 9.48, 8.8], "Sc81": [10.64, 6.22, 8.31], "Sc82": [-0.76, 7.9, 5.8], "Sc83": [5.21, 0.51, -0.06], "Sc84": [6.48, 4.84, 4.14], "Sc85": [7.56, 8.52, 9.39], "Sc86": [4.33, 2.88, 4.68], "Sc87": [2.22, 7.37, 7.64], "Sc88": [1.61, 5.48, 4.97], "Sc89": [9.98, 3.91, 6.11], "Sc90": [9.64, 5.66, 3.78], "Sc91": [8.02, 1.26, 8.33], "Sc92": [7.74, 6.69, 6.81], "Sc93": [9.41, 0.14, 3.63], "Sc94": [11.11, 11.64, 6.27], "Sc95": [8.35, 2.48, 0.98], "Sc96": [6.69, -0.76, 6.32], "Sc97": [8.23, 5.66, 1.2], "Sc98": [5.38, 3.2, 1.54], "Sc99": [2.4, 3.46, 7.21], "Sc100": [3.68, 5.93, 2.04], "Sc101": [4.72, 8.59, 8.21], "Sc102": [2.25, 2.61, 11.27], "Sc103": [7.01, 8.0, 3.85], "Sc104": [4.85, 1.64, 7.94], "Sc105": [0.61, 10.67, 1.03]}}, "gap_in_hse06_ev": 5.31, "gap_in_r2scan_ev": 3.99, "levels": [{"charges": "0/−1", "above_valence_edge_in_hse06_ev": 4.75, "below_conduction_edge_in_hse06_ev": 0.56, "above_valence_edge_in_r2scan_ev": 3.79}, {"charges": "−1/−2", "above_valence_edge_in_hse06_ev": 5.03, "below_conduction_edge_in_hse06_ev": 0.28, "above_valence_edge_in_r2scan_ev": 4.09}, {"charges": "0/−2", "above_valence_edge_in_hse06_ev": 4.89, "below_conduction_edge_in_hse06_ev": 0.42, "above_valence_edge_in_r2scan_ev": 3.94}], "vertical_levels": [{"from_charge": "−1", "to_charge": "0", "above_valence_edge_in_hse06_ev": 3.51, "below_conduction_edge_in_hse06_ev": 1.8}, {"from_charge": "−1", "to_charge": "−2", "above_valence_edge_in_hse06_ev": 5.63, "below_conduction_edge_in_hse06_ev": -0.32, "notes_on_hse06": ["Here it lies within the conduction band."]}, {"from_charge": "−2", "to_charge": "−1", "above_valence_edge_in_hse06_ev": 4.23, "below_conduction_edge_in_hse06_ev": 1.08}], "u_by_charge_in_hse06_ev": {"−1": 0.28}, "states_in_hse06": [{"charge": "0", "unpaired_electrons": 0, "lowest_of_the_charges_tried_at_fermi_levels": "below 4.75 eV", "unpaired_electrons_tried_in_either_method": [0], "starts": {"HSE06": 1, "r²SCAN": 3}, "largest_force_ev_per_angstrom": 0.013, "relaxed_positions_of_atoms_that_moved_over_0.15_angstrom": {"O41": [3.03, 4.22, 5.39]}}, {"charge": "−1", "unpaired_electrons": 1, "carriers": "bound", "lowest_of_the_charges_tried_at_fermi_levels": "above 4.75 eV and below 5.03 eV", "correction_included_in_hse06_ev": 0.09, "atoms_with_most_spin": [{"atom": "Sc84", "spin": 0.28, "bonds": "O at 2.08, O at 2.14, O at 2.15, O at 2.17, O at 2.21, O at 2.34 Å"}, {"atom": "Sc98", "spin": 0.19, "bonds": "O at 2.10, O at 2.12, O at 2.17, O at 2.24, O at 2.24, O at 2.27 Å"}, {"atom": "Sc97", "spin": 0.19, "bonds": "O at 2.07, O at 2.11, O at 2.12, O at 2.12, O at 2.16, O at 2.23 Å"}], "other_minima": [{"uncorrected_energy_over_this_in_hse06_ev": 0.07, "unpaired_electrons": 1}, {"uncorrected_energy_over_this_in_hse06_ev": 0.17, "unpaired_electrons": 1}], "unpaired_electrons_tried_in_either_method": [1], "starts": {"HSE06": 6, "r²SCAN": 8}, "largest_force_ev_per_angstrom": 0.014, "relaxed_positions_of_atoms_that_moved_over_0.15_angstrom": {"O19": [7.13, 4.09, 0.27], "O42": [4.52, 4.38, 3.12]}}, {"charge": "−2", "unpaired_electrons": 0, "carriers": "bound", "lowest_of_the_charges_tried_at_fermi_levels": "above 5.03 eV", "correction_included_in_hse06_ev": 0.35, "trapped_pairs": [{"what": "a pair of electrons", "mainly_on": [{"atom": "Sc84", "share": 0.21, "bonds": "O at 2.08, O at 2.18, O at 2.19, O at 2.20, O at 2.28, O at 2.34 Å"}, {"atom": "Sc98", "share": 0.2, "bonds": "O at 2.17, O at 2.17, O at 2.19, O at 2.26, O at 2.27, O at 2.27 Å"}, {"atom": "Sc97", "share": 0.19, "bonds": "O at 2.07, O at 2.11, O at 2.12, O at 2.13, O at 2.23, O at 2.43 Å"}]}], "unpaired_electrons_tried_in_either_method": [0], "starts": {"HSE06": 1, "r²SCAN": 13}, "largest_force_ev_per_angstrom": 0.037, "relaxed_positions_of_atoms_that_moved_over_0.15_angstrom": {"O8": [7.78, 6.3, 3.28], "O19": [7.15, 4.06, 0.2], "O42": [4.4, 4.33, 3.15], "Sc84": [6.44, 4.87, 3.99], "Sc97": [8.03, 5.56, 1.32], "Sc98": [5.46, 3.35, 1.54]}}]}